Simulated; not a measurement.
{"formula": "Ta5Ga13", "space_group": "Cmmm", "property": "Bader charges", "method": {"name": "r²SCAN, with Bader's analysis of the density", "program": "our DFT code", "known_error": "In our tests on over 100 crystals, our DFT code's and VASP's mean charges of an element differed by 0.01 e in the median, and by about 0.3 e at most, in perchlorates, where our DFT code's match a calculation with all the electrons."}, "notes": ["Sites are numbered by element in the order of the structure's list, and are given only where an element's atoms differ by 0.05 e or more.", "A Bader charge is not an oxidation state: in a salt it's usually smaller, and in an alloy it also counts how the atoms share the space.", "Our own script averages the atoms' charges, and gives any maximum of the density on a bond between two like atoms of a non-metal or metalloid to those atoms.", "Electrons between the atoms, as in an electride, count as an atom's unless the density has a maximum there.", "The values leave out spin–orbit coupling."], "structure": {"cell": {"a": 3.761, "b": 40.086, "c": 3.757}, "sites": [["Ta", "2a", 0, 0, 0], ["Ta", "4i", 0, 0.2165, 0], ["Ta", "4j", 0, 0.3918, 0.5], ["Ga", "2c", 0.5, 0, 0.5], ["Ga", "4i", 0, 0.1118, 0], ["Ga", "4i", 0, 0.3351, 0], ["Ga", "4i", 0, 0.4453, 0], ["Ga", "4j", 0, 0.0548, 0.5], ["Ga", "4j", 0, 0.1643, 0.5], ["Ga", "4j", 0, 0.2718, 0.5]], "relaxed_in": "r²SCAN", "starting_structure": "a calculated one from the Open Quantum Materials Database"}, "values": {"mean_charges_e": {"Ta": 0.76, "Ga": -0.29}, "charges_of_unlike_sites_e": {"Ta1": 0.71, "Ta2": 0.84, "Ta3": 0.71, "Ga1": -0.32, "Ga2": -0.35, "Ga3": -0.21, "Ga4": -0.21, "Ga5": -0.21, "Ga6": -0.21, "Ga7": -0.55}, "mean_basin_volumes_Å3": {"Ta": 16.1, "Ga": 15.6}}, "ground_state": {"method": "r²SCAN", "program": "our DFT code", "energy_above_hull_meV_per_atom": 0, "magnetic_order": "none"}, "run_times": {"this_property": ["Our DFT code, r²SCAN single point with Bader charges (18 atoms, 320 k-points): 28 s on 16 vCPUs (AMD EPYC)."]}}